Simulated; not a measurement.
{"step": "MoO2(NH2)Br* → MoO2Br* + NH2*", "face": "β-Mo₂N(001)", "about": "Part of a network of reactions for the thermal atomic layer deposition of Mo2N on itself. The slab was cut from the crystal at rev-vdW-DF2's lattice (a = 4.244, c = 7.987 Å), and is 10.3 Å thick, with its lowest 67% of atoms held and Mo and N outermost. In rev-vdW-DF2 it had the lowest surface energy of 12 endings with the film's own formula, of 8 low-index faces that aren't polar, each in its smallest cell. In rev-vdW-DF2's tests of this slab with Cl, CO and an adatom, a finer k-mesh than the energies' moved an energy of adsorption by up to 0.03 eV (1.3%), a wider cell (where the site was the same) by 0.01 eV (0.4%), and more held layers by 0.01 eV (0.6%), where the percentages are of those energies' mean size. In rev-vdW-DF2 3.5% of the bulk crystal's phonon modes are imaginary, down to 125i cm⁻¹, so it may distort, though this slab didn't. By that functional's static energies this ending would take up more N wherever the film is stable, so a lone fragment here binds to a face that would probably be partly covered. Vibrations are taken on a rigid slab, so by the reduced mass the stretch of a bond to one of its N, other than H's, can be a quarter or more too low. The film is taken to be this form of the crystal, though it may grow in another, or be amorphous.", "method": "Plane-wave PAW DFT in our DFT code. rev-vdW-DF2 made the structures and vibrations, from starts that learned potentials proposed, and r²SCAN+rVV10, optB88-vdW and RPBE are single points on those structures. optB88-vdW is close kin to rev-vdW-DF2, so their agreement shows little, and RPBE has no dispersion, so it binds large fragments too weakly. A star marks what is adsorbed. Each fragment is alone in its cell on a clean face, where a film that grows is crowded and rough. Energies are electronic, with no zero-point energy unless they say so. The slab is Mo72N36, with its lowest 72 atoms held, in a cell of 1.08 nm² by 25 Å, with a dipole correction. Its k-mesh is 2×2 shifted for structures and 3×3 shifted for energies, which are extrapolated from a Gaussian smearing of 0.2 eV. Each energy had a search for lower electronic states. rev-vdW-DF2's also tested for a magnet, and the other methods have spin only where it found one. Wavenumbers are with the slab held still, so by the reduced mass the stretch of a bond to one of its atoms is too low, by up to about half where that atom is much the lighter. Reactants and products are each at their lowest found, and apart, from runs that aren't among those timed here. Atoms count as bonded within 1.22 times the sum of their covalent radii plus 0.1 Å, and hollows of different stacking aren't told apart.", "search": "The learned potential PET-MAD began 18 scans and 40 guesses with the bonds half made, and refined the lowest, which it also tried at 24 other places. Another learned potential climbed from 32 copies of the lowest tops. DFT tried 2 of the lowest paths, and a lower one may exist. Moves between sites and conformers are taken to be faster than the step. One calculator jumped between all these structures, which is the likely cause of any warning on its trajectory's energy.", "known_errors": ["Against 15 barriers of small molecules on Ru, Rh, Ir and NiAl, derived from measurements (three are those of functionals that match molecular beams, one of them RPBE), the mean absolute error was 0.41 eV (46% of the mean size) in rev-vdW-DF2, 0.50 (55%) in r²SCAN+rVV10, 0.35 (39%) in optB88-vdW and 0.16 (18%) in RPBE. On average rev-vdW-DF2 put the 7 from the gas 0.56 eV (77%) too low, the 5 splittings on the surface 0.29 eV (31%) too low and the 3 recombinations 0.28 eV (22%) too high. In rev-vdW-DF2, 29 differences between them of over 0.2 eV (0.87 on average) were 58% off, and 86% had the right sign. So rev-vdW-DF2 missed our pass mark (0.2 eV and 25%, with differences under 50% off and 85% right in sign). RPBE met it. Trends between faces are barely tested. No measured case had a halogen, a precursor or a large ligand, or was on Mo or a silicide.", "In all 26 whole reactions that were checked against tabulated enthalpies (of metal halides, carbonyls and RuO₄), all four methods put the way from the gaseous precursor to the film too far uphill, by a mean 1.6 to 1.9 eV a molecule (47% to 57% of the mean size). Their spread doesn't show this error, and how it's shared among the steps is unknown.", "A random 162 steps were searched again on PET-MAD alone, about three times as hard and from another seed. In rev-vdW-DF2 its top was over 0.1 eV lower (about 14% of a typical barrier) in 24, and that much higher in 11. Only 10 of the lower ones were converged saddles that lead to the products, and those were at most 0.5 eV lower.", "As a test of the program alone, VASP made r²SCAN+rVV10 single points on the same structures for 1099 steps of smaller fragments without spin. Its barriers differed from our DFT code's by a mean 0.004 eV (0.6% of their mean size), and by at most 0.03."], "outcome": "The top is a saddle that was converged on DFT's forces, with a negative curvature along its mode. DFT relaxations from its two sides gave the structures before and after it. Those could stop at 0.05 eV/Å, so either may be a shelf and no true minimum.", "top_above_the_reactants_eV": {"rev-vdW-DF2": 0.91, "r²SCAN+rVV10": 0.94, "optB88-vdW": 0.89, "RPBE": 0.9, "range": "0.05 eV, 5% of their mean size (0.05 eV without RPBE)"}, "reaction_energy_eV": {"rev-vdW-DF2": 0.77, "r²SCAN+rVV10": 0.86, "optB88-vdW": 0.77, "RPBE": 0.73, "range": "0.13 eV, 17% of their mean size (0.09 eV without RPBE)", "signs": "agree"}, "rates": {"about": "By transition-state theory, at kT/h over the highest in free energy of the top and the two sides, with no tunnelling, diffusion or count of equivalent paths. Where two fragments meet, a constant is per site, and is to be multiplied by both coverages. The adsorbate's atoms vibrate harmonically on a rigid slab, with imaginary modes and those under 50 cm⁻¹ raised to that, which understates the entropy of what is loosely bound.", "°C": [200, 300, 400], "forward": {"rev-vdW-DF2_zero_point_change_to_the_top_eV": -0.04, "rev-vdW-DF2_prefactor_over_the_top_at_300_°C_per_s": "1.1e+13", "log10_rate_constant_per_s": {"rev-vdW-DF2": [3.7, 5.4, 6.6], "r²SCAN+rVV10": [3.4, 5.1, 6.4], "optB88-vdW": [3.9, 5.6, 6.7], "RPBE": [3.8, 5.5, 6.6], "range": [0.5, 0.5, 0.3], "range_without_RPBE": [0.5, 0.5, 0.3]}}, "backward": {"rev-vdW-DF2_zero_point_change_to_the_top_eV": -0.02, "rev-vdW-DF2_prefactor_over_the_top_at_300_°C_per_s": "4.3e+12", "log10_rate_constant_per_s": {"rev-vdW-DF2": [11.4, 11.6, 11.8], "r²SCAN+rVV10": [12.0, 12.1, 12.2], "optB88-vdW": [11.5, 11.7, 11.9], "RPBE": [11.0, 11.3, 11.5], "range": [1.0, 0.8, 0.7], "range_without_RPBE": [0.6, 0.5, 0.4]}}}, "in_rev-vdW-DF2": {"apart": {"MoO2(NH2)Br*": "Mo to 4 Mo; Br to 1 Mo; N to 1 Mo; O to 1 Mo (×2)", "MoO2Br*": "Mo to 4 Mo; Br to 1 Mo; O to 1 Mo (×2)", "NH2*": "N to 2 Mo"}, "along_the_path": {"before": {"eV_against_the_top_on_the_structures_mesh": -0.92, "parting_Mo1–N3_Å": 2.17, "bonded": "Mo to 4 Mo; Br to 1 Mo; N to 1 Mo; O to 1 Mo (×2)"}, "top": {"eV_against_the_top_on_the_structures_mesh": 0.0, "parting_Mo1–N3_Å": 2.97, "bonded": "Mo to 4 Mo; Br to 1 Mo; N to 1 Mo; O to 1 Mo (×2)"}, "after": {"eV_against_the_top_on_the_structures_mesh": -0.22, "parting_Mo1–N3_Å": 3.68, "bonded": "Mo to 4 Mo; Br to 1 Mo; N to 2 Mo; O to 1 Mo (×2)"}}, "at_the_top": {"bonds_to_the_slab_Å": {"Mo1–Mo(s)": [2.71, 2.77, 2.89, 2.98], "Br2–Mo(s)": [2.69], "N3–Mo(s)": [2.1], "O6–Mo(s)": [2.02], "O7–Mo(s)": [2.02]}, "own_bonds_Å": {"Mo1–Br2": 2.6, "N3–H4": 1.02, "N3–H5": 1.02, "Mo1–O6": 1.84, "Mo1–O7": 1.81}, "bader_charge_e": -1.54, "bader_charges_e": {"Mo1": 1.35, "Br2": -0.52, "N3": -1.19, "H4": 0.35, "H5": 0.37, "O6": -0.98, "O7": -0.92}, "work_function_eV": {"clean": 4.15, "with_it": 4.24}, "d_band_centre_of_the_bonded_atoms_when_clean_eV": -0.3, "largest_move_of_a_slab_atom_Å": 0.3, "wavenumbers_cm-1": "203i 61 85 111 126 180 212 236 249 313 405 442 462 559 580 671 701 716 1479 3355 3460", "structure_Å": "Mo1 0.00 0.00 1.71; Br2 -1.41 2.04 2.45; N3 2.39 1.76 1.59; H4 2.26 2.55 2.22; H5 2.75 0.94 2.10; O6 1.46 -1.12 1.81; O7 -1.38 -1.17 1.79; Mo(s) 1.50 1.60 -0.31; Mo(s) -1.52 -1.29 -0.22; Mo(s) 1.38 -1.35 -0.19; Mo(s) -1.39 1.66 -0.20"}}, "run_times": ["a search for a fragment's poses with the learned potential PET-MAD (115 atoms): 1,446 s on 16 vCPUs (Intel Xeon).", "a search for a step's saddles with the learned potential PET-MAD (115 atoms): 892 s on 16 vCPUs (AMD EPYC).", "rev-vdW-DF2 search for a saddle and its ends in our DFT code, with the learned potential PET-MAD choosing the steps (115 atoms): 1,219 s on 16 vCPUs (AMD EPYC).", "rev-vdW-DF2 relaxation of a slab in our DFT code (108 atoms): 56 s on 16 vCPUs (AMD EPYC).", "rev-vdW-DF2 single point on a slab in our DFT code, with a search for lower electronic states, 3 runs (108 to 115 atoms): 35 to 1,488 s each on 16 vCPUs (AMD EPYC, Intel Xeon).", "r²SCAN+rVV10 single point on a slab in our DFT code, with a search for lower electronic states, 2 runs (108 to 115 atoms): 191 to 332 s each on 16 vCPUs (AMD EPYC, Intel Xeon).", "optB88-vdW single point on a slab in our DFT code, with a search for lower electronic states, 2 runs (108 to 115 atoms): 109 to 247 s each on 16 vCPUs (AMD EPYC, Intel Xeon).", "RPBE single point on a slab in our DFT code, with a search for lower electronic states, 2 runs (108 to 115 atoms): 69 to 180 s each on 16 vCPUs (Intel Xeon).", "searches for saddles and their ends with a learned potential, and not DFT (115 atoms): 26 s on one shared H100.", "rev-vdW-DF2 force constants of an adsorbate by finite differences in our DFT code, 2 runs (115 atoms): 290 to 633 s each on 16 vCPUs (AMD EPYC)."]}